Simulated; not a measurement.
{"material": "Zn₀.₅₆₂₅Cd₀.₄₃₇₅S/Ge on Ge(110)", "family": "junctions between semiconductors of different families", "design": {"substrate": "Ge", "face": "110", "first": "Zn0.5625Cd0.4375S", "second": "Ge"}, "junction": "Zn₀.₅₆₂₅Cd₀.₄₃₇₅S/Ge on Ge(110)", "substrate": "Ge", "face": "110", "method": "VASP. Each layer is strained to the substrate's lattice and relaxed in r²SCAN+rVV10. Its band edges are HSE06's, plus the shift that spin–orbit coupling gives the valence edge in r²SCAN. A superlattice of the two, relaxed in r²SCAN, lines them up. An alloy's conduction edge is the centre of its lowest unfolded valley. Its valence edge comes from the centre of its cell's three top levels, split again by the standard three-band formula, with its parents' calculated splitting under this strain and the cell's own strength of spin–orbit coupling.", "check_against_measurements": {"summary": "Against 14 measured junctions between families, the barrier for holes missed by 0.38 eV on average and by up to 0.75. Ten have germanium or its tin alloy as one side, six of them from one laboratory, and all ten steps came out too large in size. Only two join a III–V to a II–VI, and both came out about 0.2 eV too small. The other two, with silicon and copper chloride, came out 0.6 eV too small, and silicon-rich layers were left out of these rules after that was seen. Ten were measured on (001), where the offset depends on the interface's make-up, and all were calculated on (110). Barriers for electrons missed by 0.34 on average, their changes were no better than predicting none, and the gaps weren't scored.", "properties": {"barrier for holes": {"bar": "missed, with values 0.38 eV off on average against a bar of 0.34, though its error in a change is 0.17 where predicting no change has 0.49", "least_change_taken_as_resolved": "0.65 eV"}}, "failed": {"barrier for electrons": "an error in a change of 0.34 eV, against a bar of 0.17 and 0.33 for predicting no change"}}, "limits": "The atoms are at rest and the interfaces abrupt. Each layer is taken as coherent and uniform, whether or not it could be grown so. This method's gaps are mostly too small, by up to about 0.3 eV in cubic III–V compounds, 0.5 in cubic II–VI ones and 0.9 in ZnO, so it can close a narrow gap that is really open. Real interfaces between families mix and dope each other, which is left out. Against the centre of the top levels in cells of 256 atoms, in r²SCAN without spin–orbit coupling, an alloy's valence edge was mostly within 0.04 eV, but up to 0.12 too low in alloys of very unlike anions, whose highest, partly localised level lay up to 0.18 above it. The small cell also mixes the valleys, so the conduction edge can lie 0.3 eV above the cell's lowest level, and is then uncertain by about 0.1.", "definition": "A barrier is the step in energy that a carrier meets in passing from the first layer into the second, as the mean of the superlattice's two interfaces. For electrons it is the second layer's conduction edge less the first's, and for holes the first layer's valence edge less the second's.", "barriers_eV": {"HSE06": {"electrons": 0.181, "holes": -1.932}, "HSE06 with spin–orbit coupling": {"electrons": 0.181, "holes": -2.023}}, "alignment_as_calculated": "of type II, with electrons in the first layer and holes in the second, whose edges lie 0.54 eV apart (within the method's error of touching), though its smaller barrier is near enough to zero for the method's error to change the type", "first_layer": {"material": "Zn0.5625Cd0.4375S", "cell": "one special quasirandom structure of 32 atoms", "unstrained_a_by_Vegards_law_A": 5.586, "mean_strain_in_plane_percent": 1.15, "strain_along_growth_axis_percent": -1.28, "mean_tensile_stress_in_plane_GPa": 1.3, "mean_bond_lengths_A": {"Cd–S": 2.531, "Zn–S": 2.353}, "band_gap_eV": {"HSE06": 2.563, "HSE06 with spin–orbit coupling": 2.558}, "HSE06_valleys_above_conduction_edge_eV": {"Γ": [0.0], "L": [1.53, 1.53, 1.67, 1.68], "X": [1.76, 1.76, 1.7], "Δ": [1.89, 1.9, 1.85]}, "splitting_of_top_two_valence_bands_from_its_parents_under_this_strain_eV": 0.088, "small_cells_own_highest_level_above_the_valence_edge_eV": 0.026, "structure_before_relaxing": {"cell_A": [[7.99, 0.0, 0.0], [0.0, 11.3, 0.0], [0.0, 0.0, 7.846]], "symbols": ["Zn", "S", "Zn", "S", "Zn", "S", "Cd", "S", "Zn", "S", "Zn", "S", "Zn", "S", "Zn", "S", "Zn", "S", "Cd", "S", "Cd", "S", "Cd", "S", "Cd", "S", "Zn", "S", "Cd", "S", "Cd", "S"], "positions_A": [[0.0, 0.0, 0.981], [0.0, 1.412, 2.942], [1.998, 2.825, 2.942], [1.998, 4.238, 0.981], [0.0, 0.0, 4.904], [0.0, 1.412, 6.865], [1.998, 2.825, 6.865], [1.998, 4.238, 4.904], [0.0, 5.65, 0.981], [0.0, 7.062, 2.942], [1.998, 8.475, 2.942], [1.998, 9.888, 0.981], [0.0, 5.65, 4.904], [0.0, 7.062, 6.865], [1.998, 8.475, 6.865], [1.998, 9.888, 4.904], [3.995, 0.0, 0.981], [3.995, 1.412, 2.942], [5.993, 2.825, 2.942], [5.993, 4.238, 0.981], [3.995, 0.0, 4.904], [3.995, 1.412, 6.865], [5.993, 2.825, 6.865], [5.993, 4.238, 4.904], [3.995, 5.65, 0.981], [3.995, 7.062, 2.942], [5.993, 8.475, 2.942], [5.993, 9.888, 0.981], [3.995, 5.65, 4.904], [3.995, 7.062, 6.865], [5.993, 8.475, 6.865], [5.993, 9.888, 4.904]]}, "structure_after_relaxing": {"cell_A": [[7.99, 0.0, 0.0], [0.0, 11.3, 0.0], [0.0, 0.0, 7.798]], "symbols": ["Zn", "S", "Zn", "S", "Zn", "S", "Cd", "S", "Zn", "S", "Zn", "S", "Zn", "S", "Zn", "S", "Zn", "S", "Cd", "S", "Cd", "S", "Cd", "S", "Cd", "S", "Zn", "S", "Cd", "S", "Cd", "S"], "positions_A": [[0.034, -0.083, 1.009], [0.123, 1.282, 2.928], [1.927, 2.78, 2.903], [1.864, 4.249, 1.09], [0.039, -0.088, 4.84], [0.008, 1.155, 6.82], [1.945, 2.782, 6.83], [1.877, 4.229, 4.749], [0.033, 5.71, 1.011], [0.011, 7.116, 2.906], [1.946, 8.502, 2.899], [1.981, 9.874, 0.978], [0.038, 5.712, 4.83], [0.135, 6.983, 6.832], [1.935, 8.494, 6.852], [1.865, 9.765, 4.876], [3.952, -0.063, 1.017], [3.864, 1.446, 2.821], [6.046, 2.758, 2.913], [6.107, 4.387, 0.98], [3.951, -0.101, 4.831], [4.002, 1.308, 6.928], [6.061, 2.777, 6.837], [6.108, 4.369, 4.871], [3.945, 5.692, 1.026], [4.006, 7.356, 2.924], [6.065, 8.51, 2.899], [5.998, 10.004, 1.097], [3.951, 5.695, 4.825], [3.877, 7.221, 6.827], [6.069, 8.484, 6.862], [6.118, 9.892, 4.764]]}}, "second_layer": {"material": "Ge", "cell": "four atoms", "unstrained_a_by_Vegards_law_A": 5.65, "mean_strain_in_plane_percent": 0.0, "strain_along_growth_axis_percent": -0.0, "mean_tensile_stress_in_plane_GPa": -0.1, "mean_bond_lengths_A": {"Ge–Ge": 2.447}, "band_gap_eV": {"HSE06": 0.812, "HSE06 with spin–orbit coupling": 0.716}, "HSE06_valleys_above_conduction_edge_eV": {"L": [-0.0, -0.0, 0.0, 0.0], "Γ": [0.09], "Δ": [0.24, 0.24, 0.24], "X": [0.44, 0.44, 0.44]}, "r2SCAN_splitting_of_top_two_valence_bands_eV": 0.0, "structure_before_relaxing": {"cell_A": [[3.995, 0.0, 0.0], [0.0, 5.65, 0.0], [0.0, 0.0, 3.995]], "symbols": ["Ge", "Ge", "Ge", "Ge"], "positions_A": [[0.0, 0.0, 0.999], [0.0, 1.412, 2.996], [1.998, 2.825, 2.996], [1.998, 4.238, 0.999]]}, "structure_after_relaxing": {"cell_A": [[3.995, 0.0, 0.0], [0.0, 5.65, 0.0], [0.0, 0.0, 3.995]], "symbols": ["Ge", "Ge", "Ge", "Ge"], "positions_A": [[0.0, 0.0, 0.999], [0.0, 1.412, 2.996], [1.998, 2.825, 2.996], [1.998, 4.238, 0.999]]}}, "superlattice_before_relaxing": {"cell_A": [[7.99, 0.0, 0.0], [0.0, 11.3, 0.0], [0.0, 0.0, 31.577]], "symbols": ["Zn", "S", "Zn", "S", "Zn", "S", "Cd", "S", "Zn", "S", "Zn", "S", "Zn", "S", "Zn", "S", "Zn", "S", "Cd", "S", "Cd", "S", "Cd", "S", "Cd", "S", "Zn", "S", "Cd", "S", "Cd", "S", "Zn", "S", "Zn", "S", "Zn", "S", "Cd", "S", "Zn", "S", "Zn", "S", "Zn", "S", "Zn", "S", "Zn", "S", "Cd", "S", "Cd", "S", "Cd", "S", "Cd", "S", "Zn", "S", "Cd", "S", "Cd", "S", "Ge", "Ge", "Ge", "Ge", "Ge", "Ge", "Ge", "Ge", "Ge", "Ge", "Ge", "Ge", "Ge", "Ge", "Ge", "Ge", "Ge", "Ge", "Ge", "Ge", "Ge", "Ge", "Ge", "Ge", "Ge", "Ge", "Ge", "Ge", "Ge", "Ge", "Ge", "Ge", "Ge", "Ge", "Ge", "Ge", "Ge", "Ge", "Ge", "Ge", "Ge", "Ge", "Ge", "Ge", "Ge", "Ge", "Ge", "Ge", "Ge", "Ge", "Ge", "Ge", "Ge", "Ge", "Ge", "Ge", "Ge", "Ge", "Ge", "Ge", "Ge", "Ge", "Ge", "Ge"], "positions_A": [[0.034, 11.217, 1.009], [0.123, 1.282, 2.928], [1.927, 2.78, 2.903], [1.864, 4.249, 1.09], [0.039, 11.212, 4.84], [0.008, 1.155, 6.82], [1.945, 2.782, 6.83], [1.877, 4.229, 4.749], [0.033, 5.71, 1.011], [0.011, 7.116, 2.906], [1.946, 8.502, 2.899], [1.981, 9.874, 0.978], [0.038, 5.712, 4.83], [0.135, 6.983, 6.832], [1.935, 8.494, 6.852], [1.865, 9.765, 4.876], [3.952, 11.237, 1.017], [3.864, 1.446, 2.821], [6.046, 2.758, 2.913], [6.107, 4.387, 0.98], [3.951, 11.199, 4.831], [4.002, 1.308, 6.928], [6.061, 2.777, 6.837], [6.108, 4.369, 4.871], [3.945, 5.692, 1.026], [4.006, 7.356, 2.924], [6.065, 8.51, 2.899], [5.998, 10.004, 1.097], [3.951, 5.695, 4.825], [3.877, 7.221, 6.827], [6.069, 8.484, 6.862], [6.118, 9.892, 4.764], [0.034, 11.217, 8.808], [0.123, 1.282, 10.726], [1.927, 2.78, 10.701], [1.864, 4.249, 8.888], [0.039, 11.212, 12.638], [0.008, 1.155, 14.618], [1.945, 2.782, 14.628], [1.877, 4.229, 12.547], [0.033, 5.71, 8.809], [0.011, 7.116, 10.704], [1.946, 8.502, 10.698], [1.981, 9.874, 8.776], [0.038, 5.712, 12.628], [0.135, 6.983, 14.63], [1.935, 8.494, 14.65], [1.865, 9.765, 12.674], [3.952, 11.237, 8.816], [3.864, 1.446, 10.619], [6.046, 2.758, 10.712], [6.107, 4.387, 8.778], [3.951, 11.199, 12.629], [4.002, 1.308, 14.727], [6.061, 2.777, 14.636], [6.108, 4.369, 12.67], [3.945, 5.692, 8.824], [4.006, 7.356, 10.722], [6.065, 8.51, 10.697], [5.998, 10.004, 8.895], [3.951, 5.695, 12.623], [3.877, 7.221, 14.625], [6.069, 8.484, 14.661], [6.118, 9.892, 12.563], [7.99, 0.0, 16.596], [7.99, 1.412, 18.593], [1.998, 2.825, 18.593], [1.998, 4.238, 16.596], [7.99, 0.0, 20.591], [7.99, 1.412, 22.588], [1.998, 2.825, 22.588], [1.998, 4.238, 20.591], [7.99, 0.0, 24.586], [7.99, 1.412, 26.583], [1.998, 2.825, 26.583], [1.998, 4.238, 24.586], [7.99, 0.0, 28.581], [7.99, 1.412, 30.579], [1.998, 2.825, 30.579], [1.998, 4.238, 28.581], [7.99, 5.65, 16.596], [7.99, 7.062, 18.593], [1.998, 8.475, 18.593], [1.998, 9.888, 16.596], [7.99, 5.65, 20.591], [7.99, 7.062, 22.588], [1.998, 8.475, 22.588], [1.998, 9.888, 20.591], [7.99, 5.65, 24.586], [7.99, 7.062, 26.583], [1.998, 8.475, 26.583], [1.998, 9.888, 24.586], [7.99, 5.65, 28.581], [7.99, 7.062, 30.579], [1.998, 8.475, 30.579], [1.998, 9.888, 28.581], [3.995, 0.0, 16.596], [3.995, 1.412, 18.593], [5.993, 2.825, 18.593], [5.993, 4.238, 16.596], [3.995, 0.0, 20.591], [3.995, 1.412, 22.588], [5.993, 2.825, 22.588], [5.993, 4.238, 20.591], [3.995, 0.0, 24.586], [3.995, 1.412, 26.583], [5.993, 2.825, 26.583], [5.993, 4.238, 24.586], [3.995, 0.0, 28.581], [3.995, 1.412, 30.579], [5.993, 2.825, 30.579], [5.993, 4.238, 28.581], [3.995, 5.65, 16.596], [3.995, 7.062, 18.593], [5.993, 8.475, 18.593], [5.993, 9.888, 16.596], [3.995, 5.65, 20.591], [3.995, 7.062, 22.588], [5.993, 8.475, 22.588], [5.993, 9.888, 20.591], [3.995, 5.65, 24.586], [3.995, 7.062, 26.583], [5.993, 8.475, 26.583], [5.993, 9.888, 24.586], [3.995, 5.65, 28.581], [3.995, 7.062, 30.579], [5.993, 8.475, 30.579], [5.993, 9.888, 28.581]]}, "superlattice_after_relaxing": {"cell_A": [[7.99, 0.0, 0.0], [0.0, 11.3, 0.0], [0.0, 0.0, 31.577]], "symbols": ["Zn", "S", "Zn", "S", "Zn", "S", "Cd", "S", "Zn", "S", "Zn", "S", "Zn", "S", "Zn", "S", "Zn", "S", "Cd", "S", "Cd", "S", "Cd", "S", "Cd", "S", "Zn", "S", "Cd", "S", "Cd", "S", "Zn", "S", "Zn", "S", "Zn", "S", "Cd", "S", "Zn", "S", "Zn", "S", "Zn", "S", "Zn", "S", "Zn", "S", "Cd", "S", "Cd", "S", "Cd", "S", "Cd", "S", "Zn", "S", "Cd", "S", "Cd", "S", "Ge", "Ge", "Ge", "Ge", "Ge", "Ge", "Ge", "Ge", "Ge", "Ge", "Ge", "Ge", "Ge", "Ge", "Ge", "Ge", "Ge", "Ge", "Ge", "Ge", "Ge", "Ge", "Ge", "Ge", "Ge", "Ge", "Ge", "Ge", "Ge", "Ge", "Ge", "Ge", "Ge", "Ge", "Ge", "Ge", "Ge", "Ge", "Ge", "Ge", "Ge", "Ge", "Ge", "Ge", "Ge", "Ge", "Ge", "Ge", "Ge", "Ge", "Ge", "Ge", "Ge", "Ge", "Ge", "Ge", "Ge", "Ge", "Ge", "Ge", "Ge", "Ge", "Ge", "Ge"], "positions_A": [[0.023, 11.19, 0.935], [0.118, 1.074, 2.973], [1.922, 2.553, 2.864], [1.871, 4.044, 1.022], [0.034, 10.989, 4.85], [-0.002, 0.944, 6.814], [1.94, 2.572, 6.759], [1.869, 4.034, 4.684], [0.027, 5.59, 0.94], [0.005, 6.903, 2.916], [1.946, 8.278, 2.877], [1.99, 9.779, 0.998], [0.031, 5.514, 4.823], [0.123, 6.773, 6.818], [1.931, 8.273, 6.826], [1.857, 9.543, 4.854], [3.969, 11.198, 0.925], [3.863, 1.243, 2.862], [6.044, 2.528, 2.871], [6.106, 4.151, 0.907], [3.94, 10.97, 4.842], [3.995, 1.102, 6.917], [6.053, 2.572, 6.776], [6.104, 4.165, 4.807], [3.95, 5.579, 0.9], [4.001, 7.142, 2.919], [6.058, 8.285, 2.825], [6.001, 9.814, 0.989], [3.945, 5.489, 4.821], [3.87, 6.999, 6.831], [6.056, 8.273, 6.793], [6.111, 9.681, 4.686], [0.028, 11.0, 8.798], [0.121, 1.06, 10.714], [1.924, 2.558, 10.644], [1.861, 4.026, 8.829], [0.041, 10.971, 12.62], [0.007, 1.07, 14.541], [1.945, 2.768, 14.667], [1.875, 4.03, 12.451], [0.029, 5.486, 8.788], [0.01, 6.911, 10.666], [1.951, 8.287, 10.652], [1.979, 9.66, 8.741], [0.034, 5.477, 12.561], [0.122, 6.823, 14.566], [1.946, 8.367, 14.682], [1.874, 9.532, 12.628], [3.95, 11.022, 8.799], [3.858, 1.218, 10.609], [6.039, 2.526, 10.655], [6.101, 4.168, 8.73], [3.953, 10.962, 12.619], [3.997, 1.201, 14.654], [6.056, 2.75, 14.702], [6.109, 4.161, 12.579], [3.94, 5.477, 8.842], [4.004, 7.133, 10.751], [6.061, 8.294, 10.642], [5.991, 9.782, 8.839], [3.952, 5.461, 12.656], [3.885, 6.97, 14.718], [6.061, 8.388, 14.694], [6.117, 9.67, 12.499], [8.011, 0.064, 16.675], [7.996, 1.655, 18.568], [2.001, 3.057, 18.675], [1.997, 4.372, 16.642], [7.989, 0.227, 20.579], [7.994, 1.627, 22.592], [2.0, 3.038, 22.652], [2.0, 4.453, 20.666], [7.997, 0.214, 24.592], [7.996, 1.644, 26.576], [2.007, 3.046, 26.642], [2.004, 4.457, 24.64], [7.991, 0.238, 28.562], [7.989, 1.451, 30.668], [1.982, 2.878, 30.551], [2.001, 4.46, 28.654], [8.008, 5.775, 16.69], [7.995, 7.318, 18.606], [2.001, 8.719, 18.647], [1.988, 9.926, 16.533], [7.989, 5.858, 20.59], [7.994, 7.28, 22.591], [1.999, 8.697, 22.623], [1.999, 10.123, 20.636], [7.998, 5.869, 24.594], [7.997, 7.271, 26.597], [2.006, 8.682, 26.631], [2.002, 10.098, 24.63], [7.995, 5.879, 28.604], [8.003, 7.155, 30.685], [1.979, 8.601, 30.522], [1.996, 10.138, 28.61], [3.965, 0.066, 16.691], [3.989, 1.64, 18.59], [5.989, 3.062, 18.638], [5.991, 4.414, 16.618], [4.002, 0.226, 20.601], [4.0, 1.631, 22.605], [5.999, 3.038, 22.642], [5.994, 4.44, 20.648], [3.999, 0.211, 24.599], [4.002, 1.629, 26.589], [5.995, 3.048, 26.616], [5.998, 4.463, 24.623], [4.004, 0.24, 28.593], [4.004, 1.488, 30.688], [6.016, 2.89, 30.518], [6.0, 4.457, 28.621], [3.975, 5.785, 16.726], [3.993, 7.31, 18.636], [5.992, 8.713, 18.681], [5.991, 10.018, 16.642], [4.0, 5.858, 20.607], [3.999, 7.288, 22.59], [6.0, 8.695, 22.648], [5.996, 10.113, 20.665], [3.998, 5.869, 24.574], [3.999, 7.265, 26.567], [5.995, 8.677, 26.636], [5.999, 10.102, 24.645], [4.002, 5.877, 28.565], [3.994, 7.243, 30.569], [6.021, 8.597, 30.538], [6.004, 10.125, 28.616]]}, "run_times": ["r²SCAN+rVV10 relaxation of a strained layer in VASP, 2 runs (4 to 32 atoms): 65 to 1,930 s each on 16 vCPUs (Intel Xeon).", "r²SCAN and HSE06 levels of a strained layer in VASP, 2 runs (4 to 32 atoms): 246 to 1,201 s each on 16 vCPUs (Intel Xeon).", "r²SCAN levels of a strained layer, without and with spin–orbit coupling, in VASP, 2 runs (4 to 32 atoms): 62 to 815 s each on 16 vCPUs (AMD EPYC, Intel Xeon).", "r²SCAN relaxation of the superlattice in VASP (128 atoms): 4,148 s on 60 vCPUs (AMD EPYC)."]}